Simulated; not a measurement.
{"formula": "Sc3In3HfSe8", "space_group": "R-3m", "property": "relaxed structure and formation energy", "method": {"name": "r²SCAN+rVV10", "program": "dft"}, "notes": ["A learned potential took the relaxation's first steps, and DFT finished it. No distortion of lower symmetry was looked for, except any that an order of spins or orbitals brings, so the crystal may be unstable against one.", "The hull is built from a list of measured and predicted phases of these elements, in the same method. Most of those were relaxed by a learned potential and then loosely by DFT, which in a few left the potential's cell as it was.", "In our tests the cohesive energies of 22 transition metals missed by 0.4 eV per atom on average, and a compound carries its elements' errors in proportion.", "A label such as Se1 counts that element's sites, in the structure's order.", "Our list of phases has no other structure of this formula, so none was compared."], "caution": "Some of these results are doubtful; see the notes after them.", "values": {"formation_energy_eV_per_atom": -1.401, "energy_above_hull_meV_per_atom": 27, "cohesive_energy_eV_per_atom": 4.66, "band_gap_eV": 0.07, "gap_is_direct": true, "least_direct_gap_eV": 0.07, "density_g_per_cm3": 5.46, "volume_Å3_per_atom": 26.13, "magnetic_order": "none", "formation_energy_with_spin_orbit_eV_per_atom": -1.396, "band_gap_with_spin_orbit_eV": 0.0, "states_at_fermi_level_with_spin_orbit_per_eV_per_atom": 0.01, "dimensions_of_bonding": 3, "is_polar": false, "nearest_neighbours_Å": {"Hf–Se": 2.69, "Sc–Se": 2.7, "In–Se": 3.17}, "neighbours": {"Sc": "6 Se (2 at 2.70 and 4 at 2.71 Å) [ScSe₆ octahedron]", "In": "6 Se (4 at 3.17 and 2 at 3.19 Å)", "Hf": "6 Se at 2.69 Å [HfSe₆ octahedron]", "Se1": "3 Sc at 2.70 Å and 3 In at 3.19 Å", "Se2": "1 Hf at 2.69 Å, 2 Sc at 2.71 Å and 2 In at 3.17 Å"}, "shortest_distances_of_other_pairs_Å": {"Sc–Sc": 3.85, "Sc–Hf": 3.85, "In–In": 3.85}, "lowest_mixture_of_other_formulas": [{"formula": "Sc2Se3", "space_group": "Fddd", "share_of_atoms": 0.5, "formation_energy_eV_per_atom": -1.976, "structure_is_from": "the Materials Project"}, {"formula": "HfSe2", "space_group": "P-3m1", "share_of_atoms": 0.2, "formation_energy_eV_per_atom": -1.545, "structure_is_from": "the Materials Project"}, {"formula": "InSe", "space_group": "R3m", "share_of_atoms": 0.2, "formation_energy_eV_per_atom": -0.654, "structure_is_from": "the Materials Project"}, {"formula": "In", "share_of_atoms": 0.1}], "energy_above_that_mixture_meV_per_atom": 27}, "structure": {"cell": {"a": 7.708, "c": 22.849}, "sites": [["Sc", "9d", 0.5, 0, 0.5], ["In", "9e", 0.5, 0, 0], ["Hf", "3b", 0, 0, 0.5], ["Se", "6c", 0, 0, 0.2334], ["Se", "18h", 0.165, 0.835, 0.5673]], "relaxed_in": "r²SCAN+rVV10", "before_relaxation": {"source": "a calculated one from the Alexandria database", "space_group": "R-3m", "cell": {"a": 7.774, "c": 23.184}, "sites": [["Sc", "9d", 0.5, 0, 0.5], ["In", "9e", 0.5, 0, 0], ["Hf", "3b", 0, 0, 0.5], ["Se", "6c", 0, 0, 0.233], ["Se", "18h", 0.1647, 0.8353, 0.5666]]}}, "notes_on_the_results": {"notes": ["The values with spin–orbit coupling rest on a further run, with no atom moved. All the others leave it out. The states at the Fermi level that it has with the coupling are averaged over about 0.1 eV, and the mesh of k-points doesn't resolve so few.", "With a gap as narrow as this crystal's, r²SCAN+rVV10 can put the wrong valley lowest, as it does in Ge.", "Through its 6 Se, Sc shares edges with 4 Sc, 4 In and 2 Hf, and corners with 6 In. Through its 6 Se, In shares edges with 4 Sc, 4 In and 2 Hf, and corners with 6 Sc. Through its 6 Se, Hf shares edges with 6 Sc and 6 In.", "The formation energy is relative to hcp Sc (ferromagnetic in r²SCAN+rVV10, unlike the real metal; the moments lower that metal by about 40 meV per Sc atom), fcc In, hcp Hf and trigonal Se.", "No lower state came from starting with parallel spins.", "The band gap is direct, at the zone-boundary point k = (0, 0, 1.5). The conduction bands are as low at a point near k = (0, 0, 0.9), to within 0.01 eV. Here k is in the reciprocal axes of the conventional cell.", "With spin–orbit coupling any gap is at most 0.05 eV.", "In r²SCAN+rVV10, a gap as narrow as this crystal's is often half the real one, or less."], "on_the_method": {"known_error": "On compounds with a large volume per atom in our tests, it missed measured formation enthalpies by 0.06 eV per atom and volumes by 1.7% on average. Its competing phases and elements may have used any of our builds. Put on one zero, their energies agreed within 0.13 meV per atom in nine of ten, but about one magnetic run in fifty ended in another state."}}, "run_times": {"relaxation_and_ground_state": ["The learned potential PET-MAD, first guess at the structure, which DFT may not use (15 atoms): 14 s on 4 vCPUs (AMD EPYC).", "r²SCAN+rVV10 single point, 3 runs (15 atoms): from 12 s (108 k-points, light settings) to 15 s (50 k-points) on 4 vCPUs (AMD EPYC), summing to 41 s.", "r²SCAN+rVV10 single point, 2 runs (15 atoms, 108 k-points, spin-polarised, light settings): 8 to 9 s each on 16 vCPUs (AMD EPYC).", "r²SCAN+rVV10 relaxation, 3 runs (15 atoms): from 12 s (245 k-points, 2 steps) to 16 s (100 k-points, 3 steps) on 16 vCPUs (AMD EPYC), summing to 43 s.", "r²SCAN+rVV10 single point with band energies, 2 runs (15 atoms, 4×4×4 k-mesh): 10 s (bands at 21 k-points) and 12 s (bands at 51 k-points) on 16 vCPUs (AMD EPYC).", "r²SCAN+rVV10+SOC single point with band energies (15 atoms, 50 k-points, bands at 9 k-points): 20 s on 16 vCPUs (AMD EPYC).", "r²SCAN+rVV10+SOC single point with density of states (15 atoms, 4×4×4 k-mesh, 8×8×8 k-mesh for the density of states): 4.1 min on 16 vCPUs (AMD EPYC).", "Together these used 97 vCPU-minutes."]}}